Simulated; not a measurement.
{"formula": "Ce2Cu2O2TeSe", "space_group": "P4mm", "property": "electric field gradients and quadrupole couplings", "method": {"name": "r²SCAN", "program": "dft", "known_error": "In our tests on 74 crystals, none a known magnet or with a U, 83 quadrupole couplings lay typically 10% from the measured ones, but small ones can be far off, and in four salts with nearly degenerate d orbitals Fe's Mössbauer splittings were mostly 1.6 to 3 times too large."}, "notes": ["The gradients are for atoms at rest. Vzz is the tensor's principal value of largest size. A coupling is the size of eQVzz/h, for the isotope's tabulated quadrupole moment Q (Stone, IAEA, INDC(NDS)-0833, 2021). A site's number counts its element's sites in the structure's order.", "Spin–orbit coupling is left out, which can move the gradients at and beside Ce and Te. In our tests it moved some heavy elements' by next to nothing, and Bi's in Bi₂Se₃ by over half.", "The remaining notes are on the crystal's structure and ground state.", "r²SCAN leaves the 4f electron of trivalent Ce at the Fermi level, which can make an insulator a metal. A partly filled 4f shell has several states in r²SCAN, and a calculation can end in one that is up to 0.1 eV per atom above the lowest. r²SCAN binds monovalent Cu in oxides too weakly against divalent Cu and the metal, by about 0.1 eV for each Cu atom in our test against measurement. So it makes Cu₂O unstable against CuO and Cu, though the real one is stable.", "Beside the open 4f shell of trivalent Ce, Eu or Yb, the gap in r²SCAN usually opens at the 4f levels, and was 4 to 8 times too narrow in our tests on five oxides.", "r²SCAN can choose the wrong magnetic order, or give one to a crystal that really has none."], "caution": "The crystal's structure or ground state is in some doubt; see the notes after the results.", "values": {"sites": {"Ce1": {"Vzz_1e21_V_per_m2": null}, "Ce2": {"Vzz_1e21_V_per_m2": null}, "Cu": {"Vzz_1e21_V_per_m2": 0.82, "asymmetry": 0.36, "Vzz_axis": "at right angles to c", "isotope": "63Cu", "quadrupole_coupling_size_MHz": 4.38, "highest_NQR_line_MHz": 2.24}, "O": {"Vzz_1e21_V_per_m2": -0.6, "asymmetry": 0.45, "isotope": "17O", "quadrupole_coupling_size_MHz": 0.372, "highest_NQR_line_MHz": 0.108}, "Te": {"Vzz_1e21_V_per_m2": 8.8, "asymmetry": 0.06}, "Se": {"Vzz_1e21_V_per_m2": -2.69, "asymmetry": 0.25}}}, "structure": {"cell": {"a": 4.074, "c": 9.087}, "sites": [["Ce", "1a", 0, 0, 0], ["Ce", "1b", 0.5, 0.5, 0.2633], ["Cu", "2c", 0.5, 0, 0.6589], ["O", "2c", 0.5, 0, 0.1326], ["Te", "1a", 0, 0, 0.4724], ["Se", "1b", 0.5, 0.5, 0.8188]], "relaxed_in": "r²SCAN", "starting_structure": "a calculated one from the Open Quantum Materials Database"}, "ground_state": {"method": "r²SCAN", "program": "dft", "energy_above_hull_meV_per_atom": 33, "magnetic_order": "ferromagnetic", "kind_of_order_is_decided_in_this_method": false}, "notes_on_the_results": {"notes": ["In 10²¹ V/m², Vzz comes out as +7.58 (asymmetry 0.41) at Ce1 and +7.75 (asymmetry 0.36) at Ce2. That isn't given as a value, since the f shell may be partly filled, and this calculation can't be relied on for which of its orbitals are filled.", "By Löwdin's projections, Cu's d orbitals hold 9.85 electrons, and dxy + dx²−y² − (dxz + dyz)/2 − dz² is 0.00, with z along the axis of Vzz. These counts move charge from anions to cations, so they compare only between sites with like neighbours, and to about 0.03 electron. A positive imbalance makes Vzz more positive, but uneven p orbitals, which aren't counted, often outweigh it.", "The gradients are those of the magnetic state, whose order, uneven filling of the orbitals or slight distortion can give a site a gradient or an asymmetry that the structure's symmetry forbids. Where it makes a site's atoms differ, the largest is given. Vzz runs from +0.65 to +0.82 at Cu and from −0.60 to +0.46 at O. An NQR line leaves out the hyperfine field of that order, which would split it.", "The remaining notes are on the crystal's structure and ground state.", "The magnetic order is undecided, since an order that lay near or below parallel spins in rougher runs has no final run on this structure.", "A distortion to a lower symmetry shifts atoms by up to 0.02 Å, which is averaged out in the structure that is given."]}, "run_times": {"this_property": ["r²SCAN single point with electric field gradients, with its SCF unconverged (16 atoms, 126 k-points, spin-polarised): 6.4 min on 16 vCPUs (Intel Xeon).", "r²SCAN single point with electric field gradients (16 atoms, 126 k-points, spin-polarised): 9.9 min on 16 vCPUs (Intel Xeon).", "r²SCAN single point, with its SCF unconverged (16 atoms, 126 k-points, spin-polarised): 6.0 min on 16 vCPUs (Intel Xeon).", "r²SCAN single point (16 atoms, 126 k-points, spin-polarised): 14 min on 16 vCPUs (Intel Xeon).", "Together these used 9.7 vCPU-hours."]}}